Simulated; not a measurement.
{"formula": "TiVZn", "space_group": "P2_1/m", "property": "Bader charges", "method": {"name": "r²SCAN, with Bader's analysis of the density", "program": "our DFT code", "known_error": "In our tests on over 100 crystals, our DFT code's and VASP's mean charges of an element differed by 0.01 e in the median, and by about 0.3 e at most, in perchlorates, where our DFT code's match a calculation with all the electrons."}, "notes": ["A Bader charge is not an oxidation state: in a salt it's usually smaller, and in an alloy it also counts how the atoms share the space.", "Our own script averages the atoms' charges, and gives any maximum of the density on a bond between two like atoms of a non-metal or metalloid to those atoms.", "Electrons between the atoms, as in an electride, count as an atom's unless the density has a maximum there.", "The remaining notes are on the crystal's structure and ground state.", "r²SCAN can give a metal moments that are too large, or that the real one lacks, and can choose the wrong order."], "values": {"mean_charges_e": {"Ti": 0.95, "V": -0.17, "Zn": -0.77}, "mean_basin_volumes_Å3": {"Ti": 12.1, "V": 15.3, "Zn": 17.4}}, "structure": {"cell": {"a": 2.81, "b": 4.318, "c": 7.423, "beta": 94.25}, "sites": [["Ti", "2e", 0.0059, 0.25, 0.2462], ["V", "2e", 0.664, 0.25, 0.5688], ["Zn", "2e", 0.462, 0.25, 0.9084]], "relaxed_in": "r²SCAN", "starting_structure": "a calculated one from the Alexandria database"}, "ground_state": {"method": "r²SCAN", "program": "our DFT code", "energy_above_hull_meV_per_atom": 44, "magnetic_order": "antiferromagnetic"}, "run_times": {"this_property": ["Our DFT code, r²SCAN single point with Bader charges (12 atoms, 560 k-points, spin-polarised): 86 s on 16 vCPUs (AMD EPYC)."]}}